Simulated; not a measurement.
{"property": "core-level binding energies and their shifts (XPS)", "surface": "aminated monoclinic HfO₂(001), with 3.8 bridging NH₂ and 3.8 bridging OH per nm²", "species": "SiF4 (silicon tetrafluoride), adsorbed whole. 1 of its F is bonded to 1 Hf of the surface; its Si is bonded to 1 O of the surface. It accepts 1 hydrogen bond.", "structure_from": "r²SCAN+rVV10 in our DFT code relaxed it, after a search with a learned potential. It's the lowest structure found in which the adsorbate stays whole, and its reactions, which may lead lower, weren't searched for. In that functional it lies at -1.31 eV from the clean slab and the free adsorbate.", "series": ["Core levels after adsorption of the compounds SiX4 on aminated monoclinic HfO₂(001), with 3.8 bridging NH₂ and 3.8 bridging OH per nm², changing the ligands", "Core levels after adsorption of SiF4 on monoclinic HfO₂(001), changing how the surface is ended"], "slab": "The slab was cut from the bulk crystal, with 4 trilayers, of which the lowest is held. NH₃ was split on it, at places that were sought with the learned potential PET-MAD and ranked in r²SCAN+rVV10. Its back has the same ending, which is held too. Here its cell has 24 H, 8 N, 64 O, 32 Hf, Si and 4 F in all, on 1.06 nm², which makes 0.95 of the added species per nm². The clean face is metastable, as a rearranged form of a slab of 128 atoms lies about 0.5 eV lower in r²SCAN+rVV10.", "definition": "A binding energy is the energy that takes one electron out of that atom's core shell, with the other electrons relaxed and the nuclei held, as in the main line of an X-ray photoelectron spectrum (XPS). It counts from the clean face's vacuum level, with the substrate's own lines held where they are on the clean face, as spectra are aligned in practice. A measured spectrum counts from the sample's Fermi level, and so lies several eV lower, so it's the distances between the lines here, the substrate's included, that compare with one. A shift is this line less the other, so that a positive one is a higher binding energy. Its initial-state part is the change in the depth of the shell's Kohn–Sham level without a hole, and its final-state part is the rest, which is negative where the hole is better screened. Satellites, multiplets and vibrations are left out.", "method": "Plane-wave PAW DFT in VASP 6.6.1, in r²SCAN, HSE06 and PBEsol, all on that one structure, with a cutoff of 450 eV, real-space projectors, Gaussian smearing of 0.05 eV, the Γ point, and the Coulomb kernel cut off across the vacuum. The PAW files are H, N_GW, O, Hf_sv_GW, Si_GW and F. Each energy is the difference of two self-consistent total energies, with and without the hole (ΔSCF). The hole is spherical and has no spin, and the rest of the core is frozen. The runs have no spin. The electron leaves the slab. Our own classical correction turns the thin slab, with a hole in every cell, into a thick solid with one hole. It treats the hole as a charge in a layered dielectric (after Komsa and Pasquarello, Phys. Rev. Lett. 110, 095505, 2013), whose permittivity is the slab's own answer to a field in r²SCAN. With a hole the bands' fillings are held, with few or no empty bands, so VASP's warnings of too few bands and of their order are expected. The energy is minimised until a step gains under 3 meV, or for at most 16 steps (twice, if those still gain over 30), in PBEsol from the ground state's orbitals, and then in each other functional from the last one's. That aims at the state which grows out of the ground state, though where the hole pulls an empty level down, electrons can drift into it. Charges are Bader's, from critic2, and count the hole's own. They're only a rough guide to a shift, since a hole makes its atom's basin swell, and the border between two atoms of one element moves easily. So a species' gain of Bader electrons overstates what the hole draws from the slab, most of all where its atom is bonded to the surface. A bond here is a distance within about 0.4 Å of the sum of two covalent radii.", "scale": "The calculation gives only differences, so each functional is made to match one measured line of each element, which no shift depends on: Si 2p3/2 at 107.1 eV in SiH4 gas (our estimate from the 107.3 eV that Ozaki et al., 2016 give for Si 2p, which we take for the doublet's centre); F 1s at 694.31 eV in HF gas (as given by Beach, 1985); Hf 4f7/2 at 14.2 eV from the Fermi level in hafnium (as given by the X-Ray Data Booklet), with HSE06 made to match r²SCAN on HfCl4 gas instead; O 1s at 539.9 eV in H2O gas (as given by Ozaki et al., 2016). ", "known_errors": "Our lab check was on OH, water and small molecules on oxides, half of them on TiO₂. r²SCAN missed 14 measured shifts between two lines of one element in one sample by 0.30 eV on average, or 11% of their mean size (HSE06 by 0.31 eV and PBEsol by 0.29 eV), and by 1.1 at most, and had the right sign in 14 of the 14 of 0.2 eV or more. It missed 4 distances between lines of unlike elements by 0.34 eV on average, or 0.16% (HSE06 by 0.26 eV and PBEsol by 0.53 eV), and by 0.5 at most. That met our own marks. It had no case like this one, with such a species on this sort of substrate, so these values' errors may be larger. A transition metal's own line in a compound is less sure: r²SCAN missed 6 measured shifts of Ti, Cr, Fe and Co between gases by 0.45 eV on average, or 18% (HSE06 by 0.30 eV). The scale of Hf is set in a metallic crystal, and carries over to other materials less well. On such scales r²SCAN's binding energies of gases were off from measurements by -0.1 to +0.1 eV for Sn, -1.2 to -0.3 eV for Ti, -1.1 to -0.3 eV for Cr, +0.3 to +0.4 eV for Fe and +0.2 to +0.9 eV for Co (at most 0.3%), and no other element was tested. A distance between such a line and another element's has that error too, and shifts between like compounds should be surer. On the molecules by which we chose the PAW files, r²SCAN's shifts differed on average from those of all-electron PySCF, whose whole core relaxes, by 0.18 eV for Si (7%; 6 molecules; 0.11 eV in the final-state part alone), 0.03 eV for F (3%; 8 molecules; 0.01 eV in the final-state part alone), 0.04 eV for Hf (2%; 3 molecules; 0.25 eV in the final-state part alone) and 0.03 eV for O (2%; 8 molecules; 0.05 eV in the final-state part alone). In tests on a few insulators and semiconductors, a line moved by 0.03 eV on average and 0.16 at most with the holes twice as far apart, at the same coverage (21 holes, in PBEsol); by 0.03 eV on average and 0.10 at most with a thicker slab (9 holes, in PBEsol); by 0.01 eV on average and 0.08 at most with a finer k-mesh (15 holes, in PBEsol); by 0.03 eV on average and 0.13 at most with a cutoff of 600 eV and exact projectors (9 holes, in r²SCAN). Between our thin slabs of one compound, the distance of the substrate's own lines from each other varies by up to about 0.4 eV (0.7 in SrTiO₃). No shift of a surface species from a free molecule was checked against measurements, and such a one also has the error of the face's vacuum level. The lines are for this coverage, and include the field of the species in the other cells. In three PBEsol tests outside metals, a quarter of the coverage moved a line by 0.14 to 0.37 eV, or 14 to 27% of the species' change to the vacuum level. A line also depends on its structure: bonds 0.02 Å shorter moved one molecule's Hf 4f by 0.22 eV.", "substrate": {"about": "Its own lines are of a hole on one atom near the clean slab's middle, which is only 5 Å under its outermost atoms, moved by their initial-state shifts to the mean of that element's atoms there.", "binding_energy_eV": {"Hf 4f7/2": {"r²SCAN": 20.8, "HSE06": 20.77, "PBEsol": 20.41}, "O 1s": {"r²SCAN": 534.71, "HSE06": 534.7, "PBEsol": 534.81}}, "standard_deviation_of_those_atoms'_levels_in_r²SCAN_eV": {"Hf": 0.02, "O": 0.16}, "electronic_permittivity_in_the_slab's_middle_in_r²SCAN": 4.3, "change_of_the_vacuum_level_from_the_clean_face's_in_r²SCAN_eV": 1.28}, "lines": [{"line": "Si 2p3/2", "atom": "Si1", "which_is": "Si in SiF4, bonded to 4 F, and to O of the surface", "atoms_like_it_with_itself": 1, "bond_lengths_ang": {"F": [1.59, 1.6, 1.64, 1.81], "surface O": [1.71]}, "height_over_the_clean_face's_outermost_heavy_atom_ang": 1.3, "binding_energy_eV": {"r²SCAN": 108.11, "HSE06": 108.2, "PBEsol": 107.77}, "shifts": [{"from": "free SiF4's Si bonded to 4 F", "eV": {"r²SCAN": -3.76, "HSE06": -3.78, "PBEsol": -3.82}, "initial-state_part_in_r²SCAN_eV": -1.72, "final-state_part_in_r²SCAN_eV": -2.04}], "in_r²SCAN": {"bader_charge_without_and_with_the_hole_e": [3.27, 3.51], "species'_gain_of_bader_electrons_with_the_hole": 0.32, "correction_for_the_hole's_images_already_included_eV": 3.41}}, {"line": "F 1s", "atom": "F2", "which_is": "F in SiF4, bonded to Si, and to Hf of the surface", "atoms_like_it_with_itself": 1, "bond_lengths_ang": {"Si": [1.81], "surface Hf": [2.24]}, "height_over_the_clean_face's_outermost_heavy_atom_ang": 0.8, "binding_energy_eV": {"r²SCAN": 689.98, "HSE06": 689.91, "PBEsol": 689.93}, "shifts": [{"from": "free SiF4's F bonded to Si", "eV": {"r²SCAN": -4.59, "HSE06": -4.64, "PBEsol": -4.6}, "initial-state_part_in_r²SCAN_eV": -2.2, "final-state_part_in_r²SCAN_eV": -2.39}], "in_r²SCAN": {"bader_charge_without_and_with_the_hole_e": [-0.83, -0.04], "species'_gain_of_bader_electrons_with_the_hole": 0.17, "correction_for_the_hole's_images_already_included_eV": 3.3}}, {"line": "F 1s", "atom": "F3", "which_is": "F in SiF4, bonded to Si", "atoms_like_it_with_itself": 2, "bond_lengths_ang": {"Si": [1.64]}, "height_over_the_clean_face's_outermost_heavy_atom_ang": 1.4, "binding_energy_eV": {"r²SCAN": 689.96, "HSE06": 689.9, "PBEsol": 689.89}, "shifts": [{"from": "free SiF4's F bonded to Si", "eV": {"r²SCAN": -4.61, "HSE06": -4.65, "PBEsol": -4.63}, "initial-state_part_in_r²SCAN_eV": -2.81, "final-state_part_in_r²SCAN_eV": -1.8}], "in_r²SCAN": {"bader_charge_without_and_with_the_hole_e": [-0.85, -0.02], "species'_gain_of_bader_electrons_with_the_hole": 0.12, "range_of_the_like_atoms'_initial-state_shifts_from_this_one_eV": [0.0, 0.21], "correction_for_the_hole's_images_already_included_eV": 3.43}}, {"line": "F 1s", "atom": "F4", "which_is": "F in SiF4, bonded to Si", "atoms_like_it_with_itself": 1, "bond_lengths_ang": {"Si": [1.59]}, "hydrogen_bonds": ["accepted from N, 1.96 Å from the H"], "height_over_the_clean_face's_outermost_heavy_atom_ang": 2.1, "binding_energy_eV": {"r²SCAN": 690.84, "HSE06": 690.78, "PBEsol": 690.78}, "shifts": [{"from": "free SiF4's F bonded to Si", "eV": {"r²SCAN": -3.74, "HSE06": -3.78, "PBEsol": -3.75}, "initial-state_part_in_r²SCAN_eV": -2.21, "final-state_part_in_r²SCAN_eV": -1.53}], "in_r²SCAN": {"bader_charge_without_and_with_the_hole_e": [-0.84, -0.01], "species'_gain_of_bader_electrons_with_the_hole": 0.13, "correction_for_the_hole's_images_already_included_eV": 3.55}}, {"line": "Hf 4f7/2", "atom": "Hf5", "which_is": "surface Hf bonded to 5 O and N, and to F of the species", "atoms_like_it_with_itself": 1, "bond_lengths_ang": {"O": [2.07, 2.08, 2.09, 2.12, 2.22], "N": [2.2], "species F": [2.24]}, "height_over_the_clean_face's_outermost_heavy_atom_ang": -1.3, "binding_energy_eV": {"r²SCAN": 21.0, "HSE06": 21.0, "PBEsol": 20.6}, "shifts": [{"from": "the substrate's own line", "eV": {"r²SCAN": 0.2, "HSE06": 0.23, "PBEsol": 0.19}, "initial-state_part_in_r²SCAN_eV": 0.01, "final-state_part_in_r²SCAN_eV": 0.19}], "in_r²SCAN": {"bader_charge_without_and_with_the_hole_e": [2.64, 2.78], "correction_for_the_hole's_images_already_included_eV": 3.0}}, {"line": "O 1s", "atom": "O6", "which_is": "surface O bonded to 2 Hf, and to Si of the species", "atoms_like_it_with_itself": 1, "bond_lengths_ang": {"Hf": [2.12, 2.13], "species Si": [1.71]}, "hydrogen_bonds": ["accepted from O, 1.70 Å from the H"], "height_over_the_clean_face's_outermost_heavy_atom_ang": -0.3, "binding_energy_eV": {"r²SCAN": 535.76, "HSE06": 535.78, "PBEsol": 535.83}, "shifts": [{"from": "the substrate's own line", "eV": {"r²SCAN": 1.05, "HSE06": 1.09, "PBEsol": 1.02}, "initial-state_part_in_r²SCAN_eV": 0.37, "final-state_part_in_r²SCAN_eV": 0.68}], "in_r²SCAN": {"bader_charge_without_and_with_the_hole_e": [-1.45, -0.87], "correction_for_the_hole's_images_already_included_eV": 3.12}}], "agreement_of_the_functionals": {"shifts_whose_sign_they_agree_on": 6, "shifts_whose_sign_they_disagree_on": 0, "their_mean_span": "0.05 eV, or 2% of the shifts' mean size"}, "clean_face's_top_atoms'_binding_energies_in_r²SCAN_eV": ["Hf bonded to 5 O and N, 1.3 Å deep: 20.60", "O bonded to H and 2 Hf, 0.9 Å deep: 535.74", "Hf bonded to 6 O and N, 1.6 Å deep: 20.81", "O bonded to 2 Hf, 0.4 Å deep: 534.07", "O bonded to 3 Hf, 1.8 Å deep: 534.58", "O bonded to 4 Hf, 2.9 Å deep: 535.05"], "structure": {"about": "In Å, with z along the outward normal. The atoms with lines are numbered, and the rest of the species and the slab's nearest atoms follow.", "cell_ang": [[10.179, 0.0, 0.0], [0.0, 10.368, 0.0], [0.0, 0.0, 24.0]], "atoms": ["Si1 0.00 0.00 0.00", "F2 1.66 -0.53 -0.48", "F3 -1.45 0.76 0.10", "F4 -0.36 -1.34 0.78", "Hf5 1.36 -1.28 -2.57", "O6 -0.28 -0.29 -1.66", "F 0.71 0.98 1.04", "H -1.35 -1.60 -1.84", "H 0.10 -2.75 -0.49", "O 2.52 0.34 -3.13", "O 0.80 -2.71 -3.97", "O 3.21 -2.22 -2.27", "Hf -0.82 1.33 -2.94", "N 0.53 -2.94 -1.39", "O 0.26 -0.21 -4.17", "H 0.18 2.63 -0.54", "H 1.43 1.77 -1.12", "H 3.80 -1.51 -1.90", "O -1.94 -2.28 -2.23", "N 0.59 2.28 -1.39", "H 1.27 -3.61 -1.18", "H 6.34 1.65 -0.99", "O -2.57 0.32 -3.15", "O -1.89 2.99 -2.22", "Hf 1.85 0.90 -5.14", "Hf -0.74 -3.94 -2.93", "Hf -0.36 -1.72 -5.58", "O 4.96 -0.27 -1.75", "H -1.25 3.71 -1.92"]}, "run_times": ["the ground state of a slab in VASP, in PBEsol and then r²SCAN and then HSE06, with its answer to a field (133 atoms): 1,721 s on 16 vCPUs (Intel Xeon).", "a core hole of a slab in VASP, in PBEsol and then r²SCAN and then HSE06, 6 runs (133 atoms): 1,219 to 1,864 s each on 16 vCPUs (AMD EPYC, Intel Xeon)."]}